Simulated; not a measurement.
{"formula": "Cs2NaLaBr6", "space_group": "Fm-3m", "property": "band gap under pressure", "method": {"name": "r²SCAN+rVV10, from cells of slightly less and more volume with the shape and atoms relaxed, at 0 K", "program": "dft", "known_error": "In our tests of r²SCAN on nine mostly stiff crystals without moments, the gap's dE/d ln V was on average 1.0 eV from the measured one and its dE/dP 7 meV per GPa, though a soft crystal's error per GPa can be many times that."}, "notes": ["The remaining notes are on the crystal's structure and ground state.", "The gap of a halide in r²SCAN+rVV10 is typically 25 to 35% too narrow, by our tests."], "structure": {"cell": {"a": 11.466}, "sites": [["Cs", "8c", 0.25, 0.25, 0.25], ["Na", "4a", 0, 0, 0], ["La", "4b", 0.5, 0.5, 0.5], ["Br", "24e", 0.2471, 0, 0]], "relaxed_in": "r²SCAN+rVV10", "starting_structure": "a calculated one from the Materials Project"}, "values": {"gap_slope_with_pressure_meV_per_GPa": 117, "gap_slope_with_log_volume_eV": -2.26, "least_direct_gap_slope_with_log_volume_eV": -2.26, "hydrostatic_bulk_modulus_GPa": 19.3}, "ground_state": {"method": "r²SCAN+rVV10", "program": "dft", "energy_above_hull_meV_per_atom": 24, "band_gap_eV": 4.6, "magnetic_order": "none"}, "notes_on_the_results": {"notes": ["With 2% less and more volume (steps of 0.02 in ln V), and the shape and atoms relaxed, the pressure changes by +0.41 and −0.36 GPa, which is a bulk modulus of 19.3 GPa.", "The r²SCAN+rVV10 gap changes by +47 meV when squeezed and by −44 meV when stretched, so dE/d ln V is −2.26 eV and dE/dP is 117.0 meV per GPa.", "The gap stays direct, so the least direct gap has nearly the same slope."]}, "run_times": {"this_property": ["r²SCAN+rVV10 relaxation in a fixed cell, 3 runs (10 atoms, 5×5×5 k-mesh): from 8 s (1 step) to 10 s (3 steps) on 16 vCPUs (AMD EPYC), summing to 27 s.", "r²SCAN+rVV10 single point with band energies, 3 runs (10 atoms, 3×3×3 k-mesh, bands at 8 k-points): 8 to 9 s each on 4 vCPUs (AMD EPYC), summing to 26 s.", "Together these used 8.9 vCPU-minutes."]}}